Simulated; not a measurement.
{"formula": "Zr4Ru3Ir", "space_group": "Pmmm", "property": "optical response and colour of a metal", "method": {"name": "r²SCAN", "program": "dft", "known_error": "In our tests on 21 metals, its reflectance near 633 nm missed the measured one by 4 percentage points in the median, but by 19 to 28 in copper, TiN and AuAl₂, and in an earlier test by 38 in VN."}, "notes": ["The spectrum is that of independent particles, without local fields or spin–orbit coupling. The free electrons' damping isn't calculated, but taken as 0.1 eV. The transitions between bands are smeared by 0.1 eV, and their lifetimes, which would smooth peaks and dips, are left out.", "A reflectance is a flat surface's at normal incidence, and the colour is that of its mirror reflection in daylight. They and ε are means over polarisations. The film is free-standing and has that mean ε, and the sunlight is AM1.5G. The sphere is far smaller than the wavelength, and a value for a range is a mean over photon energy. The dip is the lowest clear local minimum from 390 to 750 nm, and its place is only rough.", "The lowest plasmon is taken as the first energy at which ε₁ rises through zero with an ε₂ under 2, or under 5 if that zero is sharp. The strongest peak of energy loss can lie far higher. Over 8 eV ε₁ often grazes zero, so the plasmon can be many eV wide, and another zero could have counted. Its energy hasn't been tested against measurement."], "values": {"unscreened_plasma_energy_of_free_electrons_eV": 4.62, "least_unscreened_plasma_energy_over_polarisations_eV": 4.25, "polarisation_of_plasmon_and_onset": "along a", "lowest_plasmon_eV": 11.67, "interband_onset_eV": null, "reflectance_percent": {"450 nm": 47, "550 nm": 47, "633 nm": 52, "650 nm": 53}, "permittivity_at_633_nm": {"ε1": 1.5, "ε2": 20}, "dip_in_reflectance": {"wavelength_nm": 480, "reflectance_percent": 46}, "interband_ε2": {"0.5 eV": 64, "0.75 eV": 39, "1 eV": 29, "1.25 eV": 25, "1.5 eV": 24, "2 eV": 19, "3 eV": 18, "5 eV": 14}, "colour_CIELAB": {"L*": 75, "a*": 3, "b*": 1, "C*": 3}, "sunlight_absorbed_by_an_opaque_piece_percent": 44, "daylight_through_a_10_nm_film_percent": 26, "width_of_hyperbolic_range_eV": 0.0, "absorption_of_a_small_sphere_in_water_um2_per_um3": {"400 to 700 nm": 12, "700 to 1350 nm": 5.3}, "mean_interband_ε2_from_800_to_2500_nm": 33}, "structure": {"cell": {"a": 3.298, "b": 4.598, "c": 9.189}, "sites": [["Zr", "1a", 0, 0, 0], ["Zr", "1c", 0, 0, 0.5], ["Zr", "2r", 0, 0.5, 0.2481], ["Ru", "1f", 0.5, 0.5, 0], ["Ru", "2s", 0.5, 0, 0.2508], ["Ir", "1h", 0.5, 0.5, 0.5]], "relaxed_in": "r²SCAN", "starting_structure": "a calculated one from the Alexandria database"}, "ground_state": {"method": "r²SCAN", "program": "dft", "energy_above_hull_meV_per_atom": 27, "magnetic_order": "none"}, "notes_on_the_results": {"notes": ["The free electrons' plasma energy is 4.62 eV (4.9 along a, 4.6 along b and 4.2 along c). The plasmon is given for light polarised along a, where the crystal conducts best. That polarisation's ε₁ first rises through zero at 1.47 eV, but with an ε₂ of 23 that is too damped to count as a plasmon. The lowest zero that is sharp, or has little loss, is the plasmon at 11.67 eV.", "Up to 8 eV, the mean ε₂ of the transitions between bands has a local peak of 23 at 3.8 eV. For light polarised along a, the ε₂ of the transitions between bands is already over 1 at 0.3 eV, the lowest energy that is looked at, so no onset is given. A clear window, in which it stays under 1 just above the plasmon, is looked for only where the plasmon lies under 5 eV.", "At 633 nm, depending on the polarisation, it reflects 50% along a, 53% along b and 53% along c, a contrast of 2 points by the unrounded values.", "The absorption of a small sphere of it in water has no strong, clear peak between 0.5 and 5 eV, but rises to 39 μm² per μm³ by 5 eV. The sphere's plasmon needs ε₁ near −3.5 and a small ε₂.", "From 1.19 eV to 1.47 eV, ε₁ is negative for one polarisation and positive for another, and that is the widest of several such stretches. But to count as hyperbolic it has to be larger in size than ε₂ in both, and no such range is 0.05 eV wide. Within that stretch it comes nearest at 1.34 eV, where ε is −2.7 + 23i along a, 3.1 + 26i along b and 3.2 + 26i along c."]}, "run_times": {"this_property": ["r²SCAN single point with independent-particle optics (8 atoms, 420 k-points, 210-point k-mesh for the optics, 142 bands, k·p interpolation between the k-points): 2.3 min on 4 vCPUs (Intel Xeon)."]}}